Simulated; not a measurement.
{"formula": "Li2MgPt2O6", "space_group": "C2/m", "property": "refractive index and optical absorption", "method": {"name": "r²SCAN by independent particles, moved to HSE06's gap, without excitons, local fields, phonons or spin–orbit coupling", "program": "dft", "known_error": "In our tests on 54 crystals with direct gaps over 1.2 eV, it missed the refractive index measured below the gap by 3% on average, while Abbe numbers were about a quarter too high, and absorption near the edge was often only half the measured."}, "notes": ["If p, d or f levels of Pt form a band edge, spin–orbit coupling mixes them, which can brighten a weak or forbidden transition, though not one that parity forbids.", "If this gap lies between the filled and the empty d levels of Pt, excitations within that shell can absorb light far below it.", "The onsets share the error of HSE06's gap. We have no test on such crystals, and in our tests on nine compounds of Pd, Pt or Ir without moments, none an oxide, fluoride or chloride, HSE06 missed the measured gap by 0.3 eV on average, either way.", "Coordinates of k are in the reciprocal axes of the conventional cell.", "The remaining notes are on the crystal's structure and ground state.", "In our tests on compounds of Rh, Ir, Pd, Pt or Au with oxygen or a halogen, the gap in r²SCAN was typically 30 to 50% narrower than HSE06's, which may itself be too wide."], "caution": "Some of these results are doubtful; see the notes after them.", "structure": {"cell": {"a": 5.235, "b": 9.162, "c": 5.158, "beta": 110.84}, "sites": [["Li", "4g", 0, 0.1713, 0], ["Mg", "2c", 0, 0, 0.5], ["Pt", "4h", 0, 0.3356, 0.5], ["O", "4i", 0.2526, 0, 0.2824], ["O", "8j", 0.2454, 0.1755, 0.7208]], "relaxed_in": "r²SCAN", "starting_structure": "a calculated one from the Alexandria database"}, "values": {"refractive_index_at_long_wavelengths": 2.21, "electronic_permittivity": 4.89, "refractive_index_at_589_nm": 2.29, "refractive_index_at_589_nm_by_polarisation": {"perpendicular to the ab plane": 2.1, "along b": 2.35, "along a": 2.4}, "birefringence_at_long_wavelengths": 0.269, "birefringence_at_589_nm": 0.304, "abbe_number": 21, "onset_of_direct_absorption_at_1_per_μm_eV": 4.04, "onset_above_band_gap_eV": 0.29, "onset_of_direct_absorption_at_10_per_μm_eV": 4.23, "direct_absorption_at_589_nm_per_μm": 0, "efficiency_of_an_ideal_solar_cell_0.5_μm_thick_by_direct_absorption_percent": 0.0}, "ground_state": {"method": "r²SCAN", "program": "dft", "energy_above_hull_meV_per_atom": 38, "magnetic_order": "none"}, "notes_on_the_results": {"notes": ["Every transition is moved up by 1.38 eV, which makes the least direct gap 4.01 eV, as in HSE06. The band gap in HSE06 is 3.75 eV, and without phonons nothing is absorbed between the two.", "The transition across r²SCAN's least direct gap, at a point near k = (0.15, 0.97, 0.36), is weak: its Kane energy 2|p|²/m is 0.05 eV, as a mean over polarisations. The first transition at that point whose mean Kane energy is 1 eV or more lies 2.02 eV higher.", "The polarisations' onsets lie close together: their spread, from where one reaches 1 per μm to where all do, is 0.05 eV.", "Up to 11 eV, the mean ε₂, smoothed by 0.1 eV, has peaks of 11 at 7.0 eV and 3.4 at 8.8 eV.", "Spin–orbit coupling, which is left out, narrows the least direct gap by 0.12 eV, and may move the onsets by as much."]}, "run_times": {"this_property": ["HSE06 single point with band energies (11 atoms, 100 k-points, bands at 8 k-points): 19 s on 16 vCPUs (Intel Xeon).", "r²SCAN single point with independent-particle optics (11 atoms, 135 k-points, 83 bands, k·p interpolation between the k-points): 71 s on 4 vCPUs (Intel Xeon).", "r²SCAN single point with independent-particle optics (11 atoms, 135 k-points, 1 k-point for the optics, 27 empty bands): 27 s on 4 vCPUs (Intel Xeon).", "Together these used 12 vCPU-minutes."]}}